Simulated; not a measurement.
{"formula": "Sr3MgZn8", "space_group": "R3m", "property": "relaxed structure and formation energy", "method": {"name": "r²SCAN", "program": "dft", "known_error": "On alloys and other crystals with few anions or none in our tests, it missed measured formation enthalpies by 0.05 eV per atom and volumes by 1.5% on average. Its competing phases and elements may have used any of our builds. Put on one zero, their energies agreed within 0.13 meV per atom in nine of ten, but about one magnetic run in fifty ended in another state."}, "notes": ["A learned potential took the relaxation's first steps, and DFT finished it. No distortion of lower symmetry was looked for, except any that an order of spins or orbitals brings, so the crystal may be unstable against one.", "The hull is built from a list of measured and predicted phases of these elements, in the same method. Most of those were relaxed by a learned potential and then loosely by DFT, which in a few left the potential's cell as it was.", "The states at the Fermi level are averaged over about 0.1 eV.", "A label such as Sr1 counts that element's sites, in the structure's order.", "The formation energy is relative to fcc Sr (ferromagnetic in r²SCAN, unlike the real metal; the moments lower that metal by about 8 meV per Sr atom), hcp Mg and hcp Zn.", "Our list of phases has no other structure of this formula, so none was compared."], "structure": {"cell": {"a": 5.614, "c": 27.504}, "sites": [["Sr", "3a", 0, 0, 0], ["Sr", "3a", 0, 0, 0.126], ["Sr", "3a", 0, 0, 0.5051], ["Mg", "3a", 0, 0, 0.63], ["Zn", "3a", 0, 0, 0.3128], ["Zn", "3a", 0, 0, 0.8185], ["Zn", "9b", 0.1666, 0.8334, 0.8991], ["Zn", "9b", 0.1692, 0.8308, 0.395]], "relaxed_in": "r²SCAN", "before_relaxation": {"source": "a calculated one from the Alexandria database", "space_group": "R3m", "cell": {"a": 5.656, "c": 28.116}, "sites": [["Sr", "3a", 0, 0, 0], ["Sr", "3a", 0, 0, 0.1271], ["Sr", "3a", 0, 0, 0.5073], ["Mg", "3a", 0, 0, 0.6301], ["Zn", "3a", 0, 0, 0.3136], ["Zn", "3a", 0, 0, 0.8185], ["Zn", "9b", 0.166, 0.834, 0.9002], ["Zn", "9b", 0.1685, 0.8315, 0.3965]]}}, "values": {"formation_energy_eV_per_atom": -0.145, "energy_above_hull_meV_per_atom": 91, "cohesive_energy_eV_per_atom": 1.72, "band_gap_eV": 0.0, "states_at_fermi_level_per_eV_per_atom": 0.47, "unenhanced_sommerfeld_coefficient_mJ_per_K2_per_mol_of_atoms": 1.11, "density_g_per_cm3": 5.38, "volume_Å3_per_atom": 20.85, "magnetic_order": "none", "dimensions_of_bonding": 3, "is_polar": true, "nearest_neighbours_Å": {"Zn–Zn": 2.74, "Mg–Zn": 3.14, "Sr–Zn": 3.21}, "neighbours": {"Sr1": "12 Zn (3 at 3.21, 6 at 3.28 and 3 at 3.29 Å), 3 Mg at 3.39 Å and 1 Sr at 3.46 Å", "Sr2": "12 Zn (9 at 3.32 and 3 at 3.35 Å) and 4 Sr (1 at 3.46 and 3 at 3.48 Å)", "Sr3": "12 Zn (6 at 3.27, 3 at 3.29 and 3 at 3.45 Å), 1 Mg at 3.44 Å and 3 Sr at 3.48 Å", "Mg": "12 Zn (3 at 3.14, 3 at 3.27 and 6 at 3.32 Å) and 4 Sr (3 at 3.39 and 1 at 3.44 Å)", "Zn1": "6 Zn (3 at 2.74 and 3 at 2.79 Å), 3 Mg at 3.27 Å and 3 Sr at 3.29 Å [icosahedron]", "Zn2": "6 Zn (3 at 2.75 and 3 at 2.95 Å) and 6 Sr (3 at 3.29 and 3 at 3.32 Å) [icosahedron]", "Zn3": "6 Zn (1 at 2.74, 1 at 2.75 and 4 at 2.81 Å), 4 Sr (1 at 3.21, 2 at 3.27 and 1 at 3.35 Å) and 2 Mg at 3.32 Å [icosahedron]", "Zn4": "6 Zn at 2.76 to 2.95 Å, 1 Mg at 3.14 Å and 5 Sr (2 at 3.28, 2 at 3.32 and 1 at 3.45 Å) [icosahedron]"}, "lowest_mixture_of_other_formulas": [{"formula": "SrZn2", "space_group": "Imma", "share_of_atoms": 0.417, "formation_energy_eV_per_atom": -0.246, "structure_is_from": "the Materials Project"}, {"formula": "SrZn5", "space_group": "Pnma", "share_of_atoms": 0.417, "formation_energy_eV_per_atom": -0.26, "structure_is_from": "the Materials Project"}, {"formula": "SrMg2Zn", "space_group": "Cmcm", "share_of_atoms": 0.167, "formation_energy_eV_per_atom": -0.156, "structure_is_from": "Alexandria"}], "energy_above_that_mixture_meV_per_atom": 91}, "notes_on_the_results": {"notes": ["No lower state came from starting with parallel spins."]}, "run_times": {"relaxation_and_ground_state": ["The learned potential PET-MAD, first guess at the structure, which DFT may not use (12 atoms): 19 s on 4 vCPUs (AMD EPYC).", "r²SCAN single point, 5 runs (12 atoms): from 19 s (32 k-points, spin-polarised) to 53 s (196 k-points, spin-polarised, light settings) on 4 vCPUs (Intel Xeon), summing to 3.1 min.", "r²SCAN relaxation (12 atoms, 196 k-points, 5 steps): 12 s on 16 vCPUs (AMD EPYC).", "r²SCAN single point with band energies (12 atoms, 196 k-points, bands at 98 k-points): 11 s on 16 vCPUs (AMD EPYC).", "Together these used 20 vCPU-minutes."]}}